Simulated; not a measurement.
{"formula": "In2O3", "space_group": "Ia-3", "property": "point defect", "of": {"defect": "Ta on In's site", "site": ["In", "24d", 0.2839, 0, 0.25]}, "method": {"name": "r²SCAN supercell at one k-point, searched from several starting structures in PBEsol, corrected for its size, and set against HSE06's band edges, with the energies of the states that are stable or nearly so from a larger supercell of 160 atoms", "program": "VASP 6.6.1, with our DFT code for the band edges and the permittivity, and pydefect 0.10.1 for the correction", "known_error": "Twenty-nine levels of Ti to Cu, nearly all in tetrahedral semiconductors, were 0.2 eV from measured ones on average, but both in gaps of over 3.5 eV were 0.8 too high; formation energies were 0.5 eV off for Schottky and Frenkel pairs, nearly all in halides, and a like calculation of neutral oxygen vacancies was 0.8 eV off; those tests had no larger supercell and no 4d or 5d guest."}, "notes": ["O₂ is taken as no richer than at 1000 K and 1 bar, and all else is at 0 K.", "Each charge's spin was chosen at a k-point that splits degenerate levels, and in PBEsol unless another came close there, so a higher one may be the true one. Only the nearest neighbours are listed, so longer bonds may be left out. An element's sites are numbered in the order in which the structure lists them. HSE06 often makes so wide a gap too narrow, by a few tenths of an eV or, in the widest, by over 2 eV, so levels may lie further from one edge or both than is given, and one just inside the true gap may be missed. The edges' error also passes into the formation energies of charged states, and of those with a shallow or localised carrier.", "Spin–orbit coupling is left out, though it is strong in the 5d shell of Ta, so any level or spin that involves that shell is less sure.", "The remaining notes are on the crystal's structure and ground state.", "The gap of an oxide of Zn, Cd, In or tetravalent Sn in r²SCAN is often half the real one."], "caution": "Some of these results are doubtful; see the notes after them.", "structure": {"cell": {"a": 10.158}, "sites": [["In", "8a", 0, 0, 0], ["In", "24d", 0.2839, 0, 0.25], ["O", "48e", 0.0954, 0.1402, 0.6321]], "relaxed_in": "r²SCAN", "starting_structure": "a measured one from the Crystallography Open Database"}, "values": {"host_band_gap_eV": 2.6, "stable_charges": [2, 1, 0], "further_charges_may_be_stable": true, "transition_levels": [{"charges": "+2/+1", "above_valence_band_eV": 2.5, "below_conduction_band_eV": 0.1, "kind": "shallow donor"}, {"charges": "+1/0", "above_valence_band_eV": 2.57, "below_conduction_band_eV": 0.03, "kind": "shallow donor"}], "formation_energy_with_fermi_level_at_valence_band_top_eV": {"+2": -5.37, "+1": -2.87, "0": -0.3}, "formation_energy_with_fermi_level_in_mid_gap_eV": -2.77, "growth_for_these_energies": {"favours_the_defect": "most", "chemical_potentials_from_elements_at_0_K_eV": {"Ta": -3.5, "In": -0.03}, "in_equilibrium_with": ["solid InO from Alexandria", "solid InTaO₄ from the Materials Project"]}}, "ground_state": {"method": "r²SCAN", "program": "our DFT code", "energy_above_hull_meV_per_atom": 0, "magnetic_order": "none"}, "notes_on_the_results": {"notes": ["Its formation energy is below zero at every Fermi level, so either the crystal takes up this defect in bulk, or a competing phase that would limit it isn't listed.", "Charges from +2 to 0 were calculated, in a supercell of 80 atoms whose images lie 10.2 Å apart. There, at one mean-value k-point, away from Γ, VASP relaxed 22 defect structures with PBEsol, and then, with r²SCAN, the best at each charge that the defect held. A relaxation stops, often at its first step in the second functional, once it is predicted to gain under 4 meV more in the first or 8 meV in the second, and that gain is counted. One that runs out of steps may have up to 50 meV left. The size correction (after Kumagai and Oba) uses a static permittivity of 10.5. Each of two sites of In had its own search through the charges. The numbers here are for the site In2, on which the defect costs least in r²SCAN, to within 0.05 eV, at a charge of +2.", "Aligned by the mean electrostatic potential, HSE06's valence-band top lies 0.72 eV below r²SCAN's, and its conduction-band bottom 0.21 eV above r²SCAN's, whose gap is 1.66 eV with the supercell's settings. Unless it is said below, a deep level stays put while those edges move, so its depth changes by that edge's shift.", "With r²SCAN, VASP also relaxed the states that are stable or nearly so in a larger supercell, of 160 atoms whose images lie 14.4 Å apart, and corrected them likewise. That changed their energies by −0.03 eV at +2. The results include those changes, while the structures and any other state's energy are the first cell's. Counting from the valence-band top, the first cell alone gave (+2/+1) shallow, about 0.1 eV from the conduction-band bottom by a hydrogen-like model; (+1/0) shallow, about 0.026 eV from the conduction-band bottom by a hydrogen-like model.", "The level (+2/+1) is shallow: no deeper state of its electron was found by a search that began in PBEsol, and a hydrogen-like model with a calculated band mass of 0.21 free-electron masses binds it by roughly 0.1 eV. The level (+1/0) is shallow: no deeper state of its electron was found by a search that began in PBEsol, and a hydrogen-like model with a calculated band mass of 0.21 free-electron masses binds it by roughly 0.026 eV.", "At a charge of +2, it has 6 O at 1.97 to 2.12 Å, where In had 6 O at 2.14 to 2.23 Å.", "Where Ta has a partly filled d or f shell, its levels are less sure, since r²SCAN misplaces such a shell. No run was made at a negative charge, since the search stops where PBEsol shows no level of the defect's own for more electrons, so such a state isn't ruled out.", "The levels on the other site are only for information, and are from r²SCAN's energies in the first supercell, counted from HSE06's valence-band top. On In1 it costs 0.24 eV more in mid-gap, and has (+2/+1) shallow, about 0.1 eV from the conduction-band bottom by a hydrogen-like model; (+1/0) shallow, about 0.026 eV from the conduction-band bottom by a hydrogen-like model.", "The functionals r²SCAN and HSE06 agree that this defect can turn positive (a donor level), and that it is stable at a charge of +2, +1 and 0. A level counts here however deep it is, and needn't dope the crystal. Further charges may be stable in each. Of the levels that can be compared, (+2/+1) differs most: r²SCAN and HSE06 make it shallow by the same hydrogen-like model, and differ by under 1% of the gap. These results aren't independent: the hybrid starts from r²SCAN's structures and spins and tries no other charge, and r²SCAN takes HSE06's band edges. The defect wasn't calculated in DD-RSH-CAM.", "Across a series of dopants on In's site in this crystal, r²SCAN and HSE06 mostly agree on the trend of the levels that both give as values. Among 13 dopants, 40 pairs of those levels have the same charges and lie at least 5% of the gap apart in some functional, and both put 38 of these pairs in the same order. That leaves out any level that one of them doesn't settle, on which they may agree less. On whether a dopant can turn positive, negative, both or neither anywhere in the gap, they agree for 12 of the 14 whose stable charges both give. DD-RSH-CAM has too few of those levels to be compared."]}, "run_times": {"this_property": ["Our DFT code, r²SCAN single point (40 atoms, 3×3×3 k-mesh): 7 s on 4 vCPUs (AMD EPYC).", "Our DFT code, HSE06 single point with band energies (40 atoms, 3×3×3 k-mesh, bands at 4 k-points): 1.7 min on 32 vCPUs (AMD EPYC).", "Our DFT code, r²SCAN single point with band energies (40 atoms, 32 k-points, bands at 4 k-points): 18 s on 4 vCPUs (AMD EPYC).", "Our DFT code, r²SCAN DFPT Γ-point phonons, permittivity and Born charges with their ground state (40 atoms, 3×3×3 k-mesh, further k-points of its own for the field's response): 2.6 min on 16 vCPUs (AMD EPYC).", "pydefect, finite-size charge corrections, 13 runs: 2 to 6 s each on 4 vCPUs (AMD EPYC), summing to 44 s.", "Its runs, timed or not, include those on the perfect crystal, and any on an element, but not those behind its hull of competing phases."]}}